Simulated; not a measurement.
{"material": "amorphous SiO₂/largely crystalline HfO₂ with an oxide layer of 75% P and 25% La", "family": "dipole layers between amorphous silica and largely crystalline hafnia", "design": {"dopant": "La", "codopant": "P", "share": 75}, "added_cations_1e14_per_cm2": {"La": 1.81, "P": 5.44}, "method": "Learned potentials made this structure. NEP89 quenched the two films, and PET-MAD relaxed them, and then, with every mass set to 25 u, melted the middle of the stack at 5000 K, held it at 3200 K for 4.5 ps, cooled it to 1400 K in 9 ps and then to 100 K, and relaxed it. r²SCAN at 500 eV (PAW, Γ point, dipole correction) then relaxed it for up to 12 steps, towards 0.12 eV/Å. Atoms tagged 0 stayed where the potentials put them, and those tagged 2 moved as one body. The undoped stacks' and crystalline oxides' values were calculated beforehand in the DFT code, with the same PAW files. A threshold shift is the vacuum step of a blank, which is the same stack with a layer of HfO₂, less this stack's. In trials with P alone, no chain of bonds joined the silica to the hafnia in 3 of 16 cells. The shift of such a cell is that of two separate faces with the oxide between them, and not of a bonded gate stack.", "check_against_measurements": "This method missed its check: for six elements, differences between mean shifts were 0.32 V off, where 0.25 was allowed and predicting no change gives 0.44. That supports a large change's direction, and not its size. The other quantities are unchecked. No measured shift was compared for P.", "limits": "There is no silicon channel, gate metal or fixed charge, and the layer was put at the interface by hand. The potentials have no explicit long-range electrostatics. PET-MAD's energies favour large dipoles more than r²SCAN's do, so it probably exaggerates differences between layers. The slab's free faces can set its gap. The melt's height is fixed by an assumed volume for each oxide, which the added thickness mostly repeats.", "note": "This is one small glass. Its step scatters from glass to glass by 0.6 to 1.2 V, depending on the layer, so only the mean of many is a prediction. A state's shares are as the DFT code divides it among the atoms, and another division would give other shares.", "zero_of_the_shifts": "The blank only adds HfO₂ to HfO₂, which should shift nothing, yet its vacuum step lies 0.26 ± 0.05 V from that of the stack with no layer, for an unknown cause. So the zero of these shifts is unsure by about that much, and those from the blank were mostly more negative than the measured ones.", "threshold_shift_of_all_cells_V": {"mean": -0.51, "standard_error": 0.103, "cells": 127, "mean_from_the_stack_with_no_layer": -0.246}, "r2SCAN": {"vacuum_step_hafnia_less_silica_eV": 0.167, "slab_gap_eV": 4.001, "highest_filled_state_shares": {"O": 0.95, "Si": 0.0, "Hf": 0.04, "P": 0.0, "La": 0.0}, "lowest_empty_state_shares": {"O": 0.68, "Si": 0.26, "Hf": 0.03, "P": 0.0, "La": 0.02}, "threshold_shift_V": -0.941, "largest_force_left_eV_per_angstrom": 0.1, "dopants": {"La": {"effective_coordination_number": 3.88, "oxygen_bond_angstrom": 2.323, "share_of_its_oxygens_on_Si": 0.12, "share_of_its_oxygens_on_Hf": 0.5}, "P": {"effective_coordination_number": 3.96, "oxygen_bond_angstrom": 1.538, "share_of_its_oxygens_on_Si": 0.12, "share_of_its_oxygens_on_Hf": 0.75}}, "Si_O_Si_bridges": 46, "oxygens_on_one_Si": 4, "O_O_bonds": 0}, "structure_from_the_learned_potentials": {"cell_angstrom": [10.5, 10.5, 30.0], "elements": "O O O O O O Si O O O O Si O Si O O O O O O Si Si O O O Si O O Si Si O O Si O O O Si Si O O O Si O Si O Si O O O O O Si Si Si O O Si Si O Si O Si O Si O O O Si O O O Si O O O Hf O O O Hf Hf Hf O O O Hf Hf O O O O O O O O O O O Hf O O Hf O Hf O Hf O O Hf Hf O O Hf O O Hf Hf Hf O O O O O Hf Hf Hf O O O O O O Hf O O O Hf Hf O O Hf Hf O O O O P O P O O O O O P O O O P La O O O O O O P P O La", "tags": "10001101011011010100010001101011110100110100101110011000110110110010001012112222121121221212222111111221211221212112211222212111121221121112221211111111111111111111111111", "positions_angstrom": [[0.002, 5.144, 12.349], [0.661, 9.747, 8.094], [6.392, 0.08, 5.829], [7.056, 6.276, 7.719], [9.011, 1.171, 11.711], [6.502, 4.442, 9.486], [3.548, 4.322, 8.341], [2.899, 1.395, 13.404], [1.014, 5.761, 5.471], [2.066, 8.932, 10.475], [6.882, 8.111, 13.135], [2.032, 4.522, 5.77], [3.538, 5.432, 9.522], [6.766, 9.451, 9.875], [0.21, 8.219, 5.976], [8.595, 2.184, 9.402], [8.786, 9.761, 6.819], [4.879, 4.528, 11.575], [6.623, 9.384, 8.244], [3.448, 2.837, 8.988], [7.683, 5.137, 8.65], [8.054, 7.46, 14.1], [4.848, 4.446, 7.372], [6.923, 8.059, 5.894], [3.56, 4.6, 5.118], [10.328, 5.947, 9.402], [3.489, 6.999, 11.656], [0.083, 6.417, 7.883], [1.622, 10.072, 9.39], [8.781, 2.547, 7.844], [7.969, 8.527, 10.581], [2.443, 4.545, 11.819], [2.44, 8.24, 11.906], [5.648, 8.54, 10.721], [0.452, 0.403, 5.716], [0.647, 2.68, 11.787], [10.4, 6.648, 6.273], [6.131, 1.59, 6.397], [0.636, 4.582, 9.846], [9.144, 7.177, 12.925], [1.228, 3.154, 5.321], [0.912, 4.2, 11.413], [7.602, 1.926, 6.956], [0.953, 1.858, 6.282], [0.146, 7.043, 10.55], [5.069, 4.354, 5.765], [8.759, 5.708, 9.679], [8.74, 8.219, 15.306], [7.134, 3.086, 11.507], [2.431, 1.623, 6.892], [10.278, 2.245, 7.336], [0.122, 1.18, 11.576], [7.824, 1.761, 10.764], [3.51, 1.493, 8.084], [5.62, 2.829, 5.445], [5.017, 1.381, 7.55], [6.858, 7.713, 11.55], [6.422, 4.535, 11.1], [8.871, 6.285, 5.786], [3.608, 5.455, 11.142], [0.706, 0.653, 10.178], [7.275, 6.494, 6.128], [6.88, 6.066, 11.494], [10.46, 6.756, 12.155], [2.263, 4.556, 7.382], [8.531, 4.134, 7.712], [6.823, 0.524, 10.379], [10.399, 9.663, 6.649], [6.222, 5.468, 5.373], [3.064, 0.186, 8.893], [2.864, 9.433, 12.994], [7.186, 9.444, 6.708], [6.26, 9.613, 20.019], [4.066, 10.208, 24.869], [2.472, 7.581, 15.996], [4.3, 8.091, 17.119], [9.303, 2.561, 22.868], [7.562, 7.768, 24.824], [7.568, 10.211, 24.872], [5.814, 3.809, 24.452], [3.792, 5.39, 19.283], [7.565, 1.15, 23.347], [5.186, 1.212, 18.377], [7.856, 4.336, 21.229], [4.064, 2.515, 24.819], [1.775, 1.192, 16.926], [4.069, 6.395, 23.346], [9.316, 0.031, 23.058], [2.289, 6.781, 19.768], [4.063, 4.958, 24.877], [2.862, 2.664, 16.31], [2.309, 2.555, 22.867], [0.569, 4.955, 24.882], [9.31, 7.809, 22.866], [5.818, 0.032, 23.055], [5.004, 7.301, 18.781], [7.683, 1.264, 21.334], [5.556, 7.014, 15.926], [2.195, 2.656, 20.598], [9.79, 7.042, 18.851], [2.143, 4.248, 19.094], [5.818, 9.06, 24.444], [5.811, 2.558, 22.864], [9.28, 7.754, 20.687], [7.564, 4.96, 24.881], [9.031, 2.837, 20.87], [5.64, 4.681, 18.869], [0.559, 2.513, 24.822], [9.312, 3.81, 24.456], [5.666, 7.883, 20.631], [5.817, 5.279, 23.062], [4.018, 1.194, 21.219], [7.565, 6.398, 23.352], [4.686, 6.038, 21.07], [2.254, 5.197, 15.076], [2.319, 9.057, 24.445], [0.569, 6.392, 23.349], [5.91, 4.238, 20.988], [0.377, 3.77, 20.758], [2.325, 7.804, 22.86], [7.558, 2.517, 24.825], [4.072, 7.766, 24.817], [9.317, 5.283, 23.069], [0.226, 0.127, 19.606], [4.065, 1.146, 23.344], [0.497, 5.417, 19.436], [9.155, 9.587, 20.055], [7.467, 6.994, 21.063], [0.541, 1.302, 21.23], [0.574, 7.763, 24.816], [5.515, 1.651, 16.097], [2.317, 5.277, 23.059], [9.316, 9.062, 24.45], [1.915, 1.431, 18.969], [6.054, 4.494, 16.173], [0.567, 10.204, 24.875], [6.177, 3.084, 17.705], [5.836, 0.926, 20.463], [3.971, 3.691, 20.634], [2.314, 0.029, 23.056], [0.564, 1.145, 23.349], [2.315, 3.809, 24.452], [2.794, 8.759, 18.437], [5.818, 7.808, 22.86], [5.737, 9.644, 16.944], [0.733, 0.224, 12.75], [5.994, 5.721, 15.225], [0.994, 5.946, 17.165], [2.06, 0.163, 13.61], [3.566, 0.041, 16.748], [1.584, 10.477, 15.041], [3.71, 8.647, 20.782], [0.052, 2.454, 16.868], [1.233, 8.981, 20.354], [9.444, 2.801, 17.827], [5.075, 5.343, 14.095], [9.424, 1.784, 19.028], [7.442, 6.012, 14.681], [2.275, 6.051, 16.31], [10.444, 8.163, 16.799], [8.057, 2.707, 17.172], [0.387, 10.214, 17.621], [0.204, 6.394, 21.195], [9.532, 4.168, 18.518], [3.522, 5.822, 17.226], [1.209, 7.585, 12.742], [2.536, 8.33, 19.89], [5.016, 0.492, 16.984], [6.615, 2.676, 19.684], [3.709, 3.407, 14.467]]}, "structure_after_r2SCAN": {"cell_angstrom": [10.5, 10.5, 30.0], "elements": "O O O O O O Si O O O O Si O Si O O O O O O Si Si O O O Si O O Si Si O O Si O O O Si Si O O O Si O Si O Si O O O O O Si Si Si O O Si Si O Si O Si O Si O O O Si O O O Si O O O Hf O O O Hf Hf Hf O O O Hf Hf O O O O O O O O O O O Hf O O Hf O Hf O Hf O O Hf Hf O O Hf O O Hf Hf Hf O O O O O Hf Hf Hf O O O O O O Hf O O O Hf Hf O O Hf Hf O O O O P O P O O O O O P O O O P La O O O O O O P P O La", "tags": "10001101011011010100010001101011110100110100101110011000110110110010001012112222121121221212222111111221211221212112211222212111121221121112221211111111111111111111111111", "positions_angstrom": [[0.029, 5.213, 12.331], [0.661, 9.747, 8.094], [6.392, 0.08, 5.829], [7.056, 6.276, 7.719], [9.034, 1.136, 11.689], [6.512, 4.42, 9.471], [3.548, 4.322, 8.341], [3.011, 1.444, 13.157], [1.014, 5.761, 5.471], [2.072, 8.904, 10.403], [6.913, 8.114, 13.102], [2.032, 4.522, 5.77], [3.55, 5.454, 9.488], [6.765, 9.463, 9.872], [0.21, 8.219, 5.976], [8.61, 2.177, 9.398], [8.786, 9.761, 6.819], [4.876, 4.483, 11.509], [6.623, 9.384, 8.244], [3.448, 2.837, 8.988], [7.683, 5.137, 8.65], [8.158, 7.519, 14.013], [4.848, 4.446, 7.372], [6.923, 8.059, 5.894], [3.56, 4.6, 5.118], [10.329, 5.94, 9.393], [3.547, 6.992, 11.602], [0.083, 6.417, 7.883], [1.623, 10.08, 9.376], [8.781, 2.547, 7.844], [7.968, 8.526, 10.534], [2.449, 4.546, 11.76], [2.515, 8.246, 11.828], [5.648, 8.566, 10.72], [0.452, 0.403, 5.716], [0.595, 2.715, 11.791], [10.4, 6.648, 6.273], [6.131, 1.59, 6.397], [0.619, 4.572, 9.834], [9.207, 7.338, 12.78], [1.228, 3.154, 5.321], [0.905, 4.221, 11.41], [7.602, 1.926, 6.956], [0.953, 1.858, 6.282], [0.193, 7.062, 10.49], [5.069, 4.354, 5.765], [8.759, 5.717, 9.675], [8.835, 8.293, 15.204], [7.17, 3.091, 11.499], [2.431, 1.623, 6.892], [10.278, 2.245, 7.336], [0.147, 1.195, 11.552], [7.847, 1.754, 10.763], [3.51, 1.493, 8.084], [5.62, 2.829, 5.445], [5.017, 1.381, 7.55], [6.865, 7.719, 11.522], [6.434, 4.53, 11.087], [8.871, 6.285, 5.786], [3.625, 5.446, 11.106], [0.734, 0.697, 10.142], [7.275, 6.494, 6.128], [6.864, 6.076, 11.439], [10.525, 6.82, 12.096], [2.263, 4.556, 7.382], [8.531, 4.134, 7.712], [6.83, 0.533, 10.369], [10.399, 9.663, 6.649], [6.222, 5.468, 5.373], [3.064, 0.186, 8.893], [2.999, 9.474, 12.819], [7.186, 9.444, 6.708], [6.574, 9.531, 19.762], [4.386, 10.117, 24.622], [2.757, 7.584, 15.777], [4.585, 8.066, 16.911], [9.622, 2.47, 22.62], [7.882, 7.677, 24.576], [7.888, 10.119, 24.624], [6.133, 3.718, 24.204], [4.113, 5.32, 19.045], [7.885, 1.059, 23.099], [5.484, 1.14, 18.132], [8.171, 4.232, 21.005], [4.384, 2.424, 24.571], [2.082, 1.136, 16.743], [4.388, 6.304, 23.098], [9.635, -0.06, 22.81], [2.608, 6.722, 19.517], [4.382, 4.867, 24.63], [3.178, 2.609, 16.126], [2.628, 2.464, 22.619], [0.888, 4.864, 24.634], [9.63, 7.718, 22.619], [6.137, -0.059, 22.807], [5.318, 7.234, 18.541], [8.006, 1.173, 21.081], [5.83, 6.966, 15.709], [2.522, 2.586, 20.37], [10.042, 6.915, 18.634], [2.468, 4.176, 18.857], [6.138, 8.969, 24.196], [6.131, 2.467, 22.616], [9.59, 7.662, 20.462], [7.883, 4.869, 24.634], [9.354, 2.742, 20.632], [5.945, 4.599, 18.625], [0.878, 2.422, 24.575], [9.632, 3.719, 24.209], [5.991, 7.803, 20.387], [6.137, 5.188, 22.814], [4.344, 1.106, 20.964], [7.885, 6.307, 23.104], [5.01, 5.963, 20.828], [2.553, 5.202, 14.853], [2.639, 8.966, 24.197], [0.889, 6.301, 23.102], [6.229, 4.167, 20.762], [0.693, 3.69, 20.509], [2.644, 7.713, 22.612], [7.878, 2.426, 24.577], [4.392, 7.675, 24.57], [9.636, 5.192, 22.822], [0.546, 0.037, 19.392], [4.385, 1.055, 23.097], [0.814, 5.329, 19.203], [9.476, 9.48, 19.784], [7.781, 6.894, 20.819], [0.841, 1.23, 20.988], [0.894, 7.672, 24.568], [5.822, 1.592, 15.851], [2.637, 5.186, 22.812], [9.636, 8.97, 24.202], [2.237, 1.355, 18.754], [6.335, 4.438, 15.973], [0.886, 10.113, 24.627], [6.491, 3.0, 17.486], [6.161, 0.842, 20.216], [4.292, 3.616, 20.409], [2.633, -0.062, 22.808], [0.884, 1.054, 23.101], [2.634, 3.718, 24.204], [3.146, 8.747, 18.257], [6.138, 7.716, 22.612], [6.055, 9.59, 16.701], [0.823, 0.23, 12.674], [6.278, 5.665, 15.044], [1.277, 5.935, 16.931], [2.211, 0.208, 13.44], [3.879, -0.026, 16.495], [1.824, 10.494, 14.881], [4.04, 8.542, 20.591], [0.352, 2.363, 16.608], [1.561, 8.909, 20.149], [9.752, 2.715, 17.576], [5.396, 5.277, 13.887], [9.742, 1.695, 18.771], [7.728, 5.983, 14.515], [2.56, 6.061, 16.087], [10.58, 8.101, 16.665], [8.365, 2.639, 16.918], [0.721, 10.126, 17.413], [0.528, 6.308, 20.947], [9.855, 4.083, 18.258], [3.801, 5.802, 16.998], [1.29, 7.619, 12.687], [2.865, 8.259, 19.686], [5.325, 0.432, 16.733], [6.946, 2.594, 19.43], [3.967, 3.385, 14.294]]}, "run_times": ["melt and quench of 2 cells with the learned potential PET-MAD, 64 runs (170 atoms): 2,454 to 5,757 s each on 4 vCPUs (AMD EPYC, Intel Xeon).", "r²SCAN relaxation, 128 runs (170 atoms): 108 to 1,222 s each on 16 vCPUs (AMD EPYC, Intel Xeon).", "HSE06 single point, 4 runs (170 atoms): 408 to 921 s each on 16 vCPUs (AMD EPYC, Intel Xeon)."]}